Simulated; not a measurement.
{"formula": "Rb4PuO4", "space_group": "C2/m", "property": "magnetic ground state among collinear orders", "method": {"name": "r²SCAN+rVV10", "program": "dft", "known_error": "On compounds of Ce, Yb and the actinides in our tests, it told rightly whether a magnet has a net moment or is an antiferromagnet in 29 of 41, and gave moments to 30 of 43 that have no magnetic order."}, "notes": ["The moments are spins alone, and a site's is that within a sphere whose radius is about 0.4 of its atom's shortest bond.", "A label such as O1 counts that element's sites, in the structure's order.", "The values with spin–orbit coupling rest on a further run, with no atom moved and the spins started along c. All the others leave it out. A small change in an actinide's spin doesn't show that the coupling matters little.", "A partly filled 5f shell has several states in r²SCAN, and a calculation can end in one that is up to 0.1 eV per atom above the lowest, with another gap and another ranking of the magnetic orders.", "The moments on plutonium are the spins alone, without the orbital moment, which opposes the spin and is usually as large or larger. The real moments on plutonium, and their order, may be quite different, or they may vanish.", "r²SCAN+rVV10 can give a metal moments that are too large, or that the real one lacks, and can choose the wrong order."], "caution": "Some of these results are doubtful; see the notes after them.", "structure": {"cell": {"a": 12.935, "b": 3.607, "c": 11.348, "beta": 109.68}, "sites": [["Rb", "4i", 0.2208, 0, 0.8507], ["Rb", "4i", 0.4279, 0, 0.6848], ["Pu", "2a", 0, 0, 0], ["O", "4i", 0.1195, 0, 0.1625], ["O", "4i", 0.422, 0, 0.0656]], "relaxed_in": "r²SCAN+rVV10", "starting_structure": "a calculated one from the Alexandria database"}, "values": {"magnetic_order": "antiferromagnetic", "kind_of_order_is_decided_in_this_method": true, "net_moment_μB_per_formula_unit": 0.0, "site_moments_μB": {"Pu": [2.7, -2.7], "O1": [0.12, -0.12]}, "with_spin_orbit": {"sizes_of_spin_moments_μB": {"Pu": 2.53}}, "without_it_on_the_same_k_points": {"sizes_of_spin_moments_μB": {"Pu": 2.7}}, "list_of_orders": [{"order": "the ground state's order (spins opposed in none of the Pu–Pu pairs at 3.61 Å, none at 6.72 Å and all at 11.15 Å)", "energy_meV_per_magnetic_atom": -13.2}, {"order": "spins opposed in all of the Pu–Pu pairs at 3.61 Å, half at 6.72 Å and half at 11.15 Å", "energy_meV_per_magnetic_atom": -11.5}, {"order": "spins opposed in half of the Pu–Pu pairs at 3.61 Å, 1/4 at 6.72 Å and 1/4 at 11.15 Å", "energy_meV_per_magnetic_atom": -5.4}, {"order": "parallel spins", "energy_meV_per_magnetic_atom": 0}]}, "ground_state": {"method": "r²SCAN+rVV10", "program": "dft", "energy_above_hull_meV_per_atom": 2}, "notes_on_the_results": {"notes": ["By their coarse meshes of k-points, the list's energies can be several meV off.", "Spins are parallel out to 11.10 Å, and opposed in all of the Pu–Pu pairs at 11.15 Å and in all at 11.35 Å. The spins form alternating (001) layers, 10.7 Å apart.", "This is the lowest state found from eight collinear starts. The list's distances and energies, per Pu, are from rougher runs with fewer k-points, on the structure relaxed from parallel spins. With the two compared states relaxed and with the full k-points, this state lies 14.2 meV per Pu below parallel spins. The list leaves out further states, from +1.8 up.", "r²SCAN puts the filled 5f levels of plutonium too high and the empty ones too low, which can close a gap. Such salts are usually insulators, so the real crystal may well have a gap."]}}